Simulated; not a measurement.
{"film": "amorphous In–Ga–Zn oxide (In:Ga:Zn = 1:3:2)", "defect": "one added H", "series": "Added H atoms in amorphous In–Ga–Zn oxide (In:Ga:Zn = 1:3:2), from site to site", "method": "Plane-wave PAW DFT in our DFT code, at the one k-point (¼, ¼, ¼) and at the film's own fixed lattice. r²SCAN found the structures, with the middle of a smooth cutoff at 330 eV in the searches and then at 540 eV. HSE06, DD-PBE0 and HISS are single points at those structures, at 510 eV. DD-PBE0 has 1/ε∞ = 0.294 of exact exchange, by the film's calculated ε∞, and HISS is a double range-separated hybrid. An even number of electrons was relaxed without spin, and then tested for a lower magnetic state in r²SCAN, but in the hybrids only at saddles with a narrow gap. \"HSE06, relaxed\" is no single point, but has each structure converged again in HSE06. At each charge DFT relaxed starting structures about the site, and for a full shell that stayed there a learned potential proposed more. The lowest form at the site was taken, which needn't be the lowest in the cell. Where hops were searched, it then settled, step by step, into any lower minimum that it reaches with its electrons kept, either over less than 0.2 eV or, if that minimum is no hop away, by a way no higher than its lowest hop. Values are for the settled form unless they say otherwise. H was searched throughout one sphere, of radius 3.5 Å about an O, so its forms lie at different places. At +1 it's a hydroxyl. At −1 it was searched as H⁻ on metal, and separately as a hydroxyl beside two electrons that metals trap within 4.2 Å of the H, and a level takes the lower of those in each method unless it says otherwise. That second search mostly began by drawing two metals together as the O between them made way. It had no learned potential, hops or settling, so how fast its form arises is unknown, and charge 0 wasn't started from it. A formation energy has the Fermi level at the conduction edge, counts O from ½O₂ and H from ½H₂ at rest, and has Kumagai and Oba's correction for a charge's images. A level (q/q′) is the Fermi level at which those charges tie. Levels are counted from the same method's conduction edge in the perfect cell, with its atoms at rest, so a negative one is in the gap and a positive one in the band. That edge is at Γ, from a 2×2×2 mesh. Electrons that spread over more than a quarter of the atoms are the band's, and give no value. Atoms' shares and charges, lengths and harmonic wavenumbers are r²SCAN's. A free energy adds the ideal gas and three modes for each atom that comes or goes, and no other change in the film's vibrations or edges. To see whether the glass itself had relaxed, each full shell's form was undone, with any missing O put back in the best of up to 25 holes. A form one hop away wasn't, and may include such a gain. It's the end of one of the lowest few hops, and others may end lower. In, Ga and Zn count as bonded to O within 2.65, 2.35 and 2.5 Å, and to H within 2.45, 2.2 and 2.25. A bond to O is broken or made if it passes that by 0.15 Å on both sides. Coordinates are in Å from the O, the vacant site, the H or the middle of two H.", "film's_making": "The film is modelled by 8 cubic, periodic and stoichiometric cells of 168 atoms, with no surface and no hydrogen of their own. A learned potential cooled each from a melt, at 10 K/ps from 1,900 to 700 K, at no pressure. r²SCAN relaxed the cells to zero pressure, though a cube keeps a shear stress of about 1 GPa, and aged them: it put a vacancy (neutral, and +2) or a proton at each O, or a hydride beside each metal atom, relaxed, undid that and relaxed again, and kept any form that was over 0.04 eV lower with no O–O or metal–metal bond. A wider search can still find lower ones. A sputtered or ALD film isn't made so, and its structure may differ.", "known_errors": "At 34 sites r²SCAN's search was repeated with twice the effort and another seed. Of their 60 forms, 49 kept their energy within 0.05 eV. Seven came out lower, by up to 0.4 eV (about 30% of r²SCAN's gap), and four higher, by up to 0.75. Forms in five compositions were relaxed again in cells eight times as large, in r²SCAN at the lower cutoff and with no new search. Some bare vacancies then gave their electrons to the band, and fell by 0.4 to 1.5 eV (30% of r²SCAN's gap or more), so the small cell can hold forms that a film wouldn't. They were all three neutral ones whose filled level lay within 0.3 eV of the conduction edge, three of 13 from there to 0.7, and seven of nine at +1 within 0.6, but none of 13 deeper forms. With electrons kept at the defect, 39 levels moved by 0.05 eV (root mean square; 4% of that gap), and 81 formation energies by 0.06, but 20 others, in which more than five atoms move over 0.5 Å, by 0.18 (15%). At the same structures, 16 r²SCAN levels differed in VASP by 0.04 eV, and 40 formation energies by 0.07 (root mean squares; 3 and 5% of the gap). From each method's conduction edge, 29 levels lay on average 0.57 eV higher in r²SCAN than in the RPA with G₀W₀'s edge, and 0.40 higher in HSE06 (19 and 14% of G₀W₀'s gap). DD-PBE0's and HISS's differed from the RPA's by 2 and 5% of it (root mean squares), though their gaps are 17% wider. Those tests were made before the hydroxyl was searched at −1. With about twice the starts its energy stayed within 0.05 eV at 17 of 24 sites, fell at six, by up to 0.3 eV (about 25% of r²SCAN's gap), and rose at one, by 0.4. A site then also starts from the whole cell's other minima, which lowered about one in eight, by a median of 0.3 eV and up to 1.2. Others may be missed by as much. In cells eight times as large, 20 forms with two electrons trapped beside one H were relaxed again too. Five of the nine whose filled level lay over r²SCAN's conduction edge or within 0.3 eV of it gave them to the band, but none of 11 deeper ones. With their electrons kept, their levels moved by 0.05 eV (root mean square; 3% of r²SCAN's gap). With the hydroxyl, 13 r²SCAN levels differed in VASP by 0.02 eV (2% of the gap), and 11 lay on average 0.57 eV over the RPA's, HSE06's 0.36 over, DD-PBE0's 0.04 under and HISS's 0.06 over (19, 12, 1 and 2% of G₀W₀'s gap). The correction for images puts its whole charge at the H, which by a model of two point charges lowers its level by about 0.02 eV.", "lab_check": "We found no measured thermodynamic level or formation energy of this defect in an amorphous film, so those and their trends with composition are unchecked. r²SCAN and HSE06 make H a shallow donor in crystalline ZnO, In₂O₃ and β-Ga₂O₃, as H or muonium is observed to be, while DD-PBE0 and HISS put its (+1/−1) level 0.3 eV under β-Ga₂O₃'s conduction edge. In dense amorphous InGaZnO₄ each method makes the lowest H⁺ stabler than the lowest H⁻ up to the conduction edge, in all eight cells, and in HSE06 no neutral atom was stable at any of 58 sites, as measured carriers and muons imply. A hydroxyl beside two trapped electrons, which was searched after that check, is stabler than the cell's lowest H⁺ at the edge in one of them in DD-PBE0 and HISS, and in none in r²SCAN or HSE06. With no bar set, H⁻'s filled level there (at the 50 or so sites where it stood out from the valence band) was on average 27% shallower in HSE06 than a measured state that grows with H but may be OH's, and 3 to 6% deeper in HISS and DD-PBE0. Five of hydrogen's harmonic wavenumbers in crystalline ZnO and In₂O₃ were 5.3% from measured ones in r²SCAN (root mean square, with the stretches' anharmonicity taken out), which just misses our bar of 5%. HSE06's gap of amorphous InGaZnO₄ is 21% under measured ones, and DD-PBE0's and HISS's are 8 to 9% over.", "cell": {"atoms": "In12 Ga36 Zn24 O96", "side_Å": 12.84, "film's_density_g/cm³": 5.48}, "site": "cell 8, site 94, an O that was chosen at random, apart from its cell's others", "cell's_gap_eV": {"r²SCAN": 1.59, "HSE06": 2.72, "DD-PBE0": 3.86, "HISS": 3.68, "HSE06, relaxed": 2.79}, "calculated_static_permittivity_in_the_correction": 11.3, "charges": [{"charge": "+1", "starting_structures": "58, of which 23 went to another place or bonding", "hydrogen_is": "a hydroxyl", "hydrogen": [{"nearest_O_Å": 0.997, "next_O_Å": 1.67, "between_those_O_Å": 2.65, "nearest_O's_metals": "Ga at 1.91 Å (4 O), Ga at 1.94 Å (5 O)", "Bader_charge_e": 0.63}], "from_the_chosen_site_Å": 1.12, "film's_change": {"furthest_move": "O by 0.42 Å", "bonds_made": "1 Zn–O"}, "atoms_within_3.5_Å_xyz": "H 0.00 0.00 0.00; O 0.29 0.67 -0.68; O -0.86 -0.97 1.06; Ga 2.19 0.58 -0.89; Ga -0.46 2.43 -0.35; Ga -1.84 0.55 1.65; Zn -1.30 -2.23 -0.41; O -1.01 2.18 1.40; O -0.70 -1.77 -2.34; O 2.37 -1.06 -1.60; In -1.38 0.32 -2.77; O -2.10 1.94 -1.27; O 2.90 1.17 0.71; Ga -0.48 -1.70 2.80; In 2.45 -0.13 2.29", "H's_wavenumbers_cm⁻¹": [3069, 1199, 965], "formation_energy_eV": {"r²SCAN": -0.16, "HSE06": 0.09, "DD-PBE0": 0.59, "HISS": 0.53, "HSE06, relaxed": 0.12}, "of_which_the_images'_correction_in_r²SCAN_eV": 0.15, "a_lower_form_one_hop_away": {"hop": "the proton moves to another O", "barrier_in_r²SCAN_eV": 0.82, "formation_energy_eV": {"r²SCAN": -0.66, "HSE06": -0.45, "DD-PBE0": 0.01, "HISS": -0.14, "HSE06, relaxed": -0.42}}, "to_add_for_a_free_energy_eV": {"for its H, against 0.05 bar of H₂": {"250 °C": 0.57}}}, {"charge": "0", "searched_without": "any start from the hydroxyl beside trapped electrons, which with one electron may be a form too, and the lowest", "starting_structures": "2, of which 1 trapped their charge elsewhere in the film and 1 gave electrons to the conduction band", "no_form": "r²SCAN found none here, and the hybrids weren't tried."}, {"charge": "−1", "searched_as": "H⁻ on metal", "starting_structures": "45, of which 13 went to another place or bonding and 5 gave electrons to the conduction band", "hydrogen_is": "H on metal", "hydrogen": [{"nearest_O_Å": 2.369, "its_metals": "Ga at 1.56 Å (3 O), Zn at 1.78 Å (4 O)", "Bader_charge_e": -0.4}], "from_the_chosen_site_Å": 2.53, "film's_change": {"furthest_move": "O by 1.33 Å", "move_over_0.5_Å": "1 O and 1 Zn", "bonds_broken": "1 Ga–O and 2 Zn–O", "bonds_made": "2 In–O and 4 Zn–O"}, "atoms_within_3.5_Å_xyz": "H 0.00 0.00 0.00; Ga -0.02 1.09 1.11; Zn 0.82 -1.46 -0.61; O -1.28 -1.85 -0.75; O 2.21 -0.88 0.88; O -1.79 1.60 0.85; O 1.95 1.22 -1.27; O -1.40 0.53 -2.40; O 0.74 0.74 2.74; O 0.81 2.73 1.01; Ga -2.00 2.04 -1.08; O -0.32 2.64 -1.61; O 1.18 -1.27 -2.64; In 0.57 0.85 -2.99; Ga 1.50 -1.29 2.59; Ga -2.03 -1.19 -2.30; Ga 1.38 2.91 -0.76; Zn -3.35 0.27 0.79", "H's_wavenumbers_cm⁻¹": [2006, 879, 512], "highest_filled_Kohn–Sham_level_with_over_8%_on_H,_where_near_or_over_the_valence_edge_eV": {"DD-PBE0": -3.84, "HISS": -3.63}, "formation_energy_eV": {"r²SCAN": 1.17, "HSE06": 1.06, "DD-PBE0": 0.61, "HISS": 0.84, "HSE06, relaxed": 1.03}, "of_which_the_images'_correction_in_r²SCAN_eV": 0.1, "to_add_for_a_free_energy_eV": {"for its H, against 0.05 bar of H₂": {"100 °C": 0.32}}}, {"charge": "−1", "searched_as": "a hydroxyl beside two trapped electrons", "starting_structures": "98, of which 29 gave electrons to the conduction band, 15 went to another place or bonding and 4 trapped their charge elsewhere in the film. The structure given was relaxed from a minimum of another search in this cell", "hydrogen_is": "a hydroxyl", "hydrogen": [{"nearest_O_Å": 0.971, "next_O_Å": 2.22, "between_those_O_Å": 3.08, "nearest_O's_metals": "Ga at 1.93 Å (4 O), Ga at 1.94 Å (3 O)", "Bader_charge_e": 0.61}], "trapped_electrons": {"of_the_highest_filled_level": "Ga with 3 O has 20% (and gains 0.60 e), In with 5 O has 15% (and gains 0.52 e)", "closest_of_those_metals": "Ga–In at 2.61 Å, against 3.28 in the perfect film"}, "from_the_chosen_site_Å": 3.34, "film's_change": {"furthest_move": "Zn by 1.49 Å", "move_over_0.5_Å": "4 Zn, 9 O and 2 Ga", "bonds_broken": "1 Ga–O and 6 Zn–O", "bonds_made": "4 Ga–O and 7 Zn–O"}, "atoms_within_3.5_Å_xyz": "H 0.00 0.00 0.00; O 0.37 0.50 0.75; O -0.09 -1.93 -1.09; Ga 2.11 0.10 1.50; Ga -0.17 2.26 1.36; O -2.55 0.32 -0.66; Zn -1.12 0.52 -2.53; Ga 1.74 -2.13 -0.86; Ga -0.99 -2.71 0.40; O -1.87 -1.64 1.64; O 2.78 -1.07 0.26; O 0.63 -2.60 1.45; Zn -2.92 -0.02 1.31; O -1.90 2.61 0.82; In -0.05 -1.52 3.03", "H's_wavenumbers_cm⁻¹": [3618, 879, 504], "trapped_electrons'_Kohn–Sham_level_eV": {"r²SCAN": -1.01, "HSE06": -1.78, "DD-PBE0": -2.81, "HISS": -2.44, "HSE06, relaxed": -1.83}, "formation_energy_eV": {"r²SCAN": 0.49, "HSE06": 0.3, "DD-PBE0": -0.17, "HISS": 0.06, "HSE06, relaxed": 0.27}, "of_which_the_images'_correction_in_r²SCAN_eV": 0.01, "relaxed_at_+1,_in_r²SCAN_at_the_lower_cutoff": {"over_the_form_given_at_+1_eV": 0.38, "film's_furthest_atom_from_its_first_place_Å": 1.21}}], "level_(+1/−1)_from_the_conduction_edge_eV": {"r²SCAN": 0.32, "HSE06": 0.1, "DD-PBE0": -0.38, "HISS": -0.24, "HSE06, relaxed": 0.08}, "that_level_with_each_form_at_−1_eV": {"searched as H⁻ on metal": {"r²SCAN": 0.67, "HSE06": 0.48, "DD-PBE0": 0.01, "HISS": 0.16, "HSE06, relaxed": 0.45}, "searched as a hydroxyl beside two trapped electrons": {"r²SCAN": 0.32, "HSE06": 0.1, "DD-PBE0": -0.38, "HISS": -0.24, "HSE06, relaxed": 0.08}}, "that_level_with_the_lower_forms_one_hop_away_eV": {"r²SCAN": 0.57, "HSE06": 0.37, "DD-PBE0": -0.09, "HISS": 0.1, "HSE06, relaxed": 0.35}, "stable_charge_at_the_conduction_edge,_before_any_hop": {"r²SCAN": "+1", "HSE06": "+1", "DD-PBE0": "−1", "HISS": "−1", "HSE06, relaxed": "+1"}, "those_methods_agree_on_it": false, "notes": ["In HISS, the other charge is the stable one after that hop.", "In the second form at −1, the film doesn't go back once the defect is undone, but in r²SCAN stays 0.37 eV over where it began."], "note_on_the_runs": "A run of rough relaxations has up to four, with the time of all and the steps of the longest.", "run_times": ["rough r²SCAN relaxations of a search, in our DFT code, 32 runs (168 to 169 atoms): 57 to 638 s each on 8 vCPUs (AMD EPYC, Intel Xeon).", "relaxations with a learned potential, and not DFT, 2 runs (169 atoms): 6 to 7 s each on one shared H100.", "r²SCAN relaxation and single point, in our DFT code, 5 runs (168 to 169 atoms): 159 to 452 s each on 8 vCPUs (AMD EPYC, Intel Xeon).", "single points in HSE06, DD-PBE0, HISS, with the search for lower states, in our DFT code, 3 runs (168 to 169 atoms): 42 to 49 s each on one H200.", "HSE06 relaxation and single point, in our DFT code, 3 runs (168 to 169 atoms): 22 to 28 s each on one H200.", "r²SCAN force constants by finite differences, in our DFT code, 3 runs (169 atoms): 276 to 419 s each on 8 vCPUs (AMD EPYC).", "the molecule H₂ in each method, in our DFT code (2 atoms): 68 s on one H200.", "rough r²SCAN relaxations of a search, in our DFT code, 28 runs (168 to 169 atoms): 126 to 2,582 s each on 4 vCPUs (AMD EPYC, Intel Xeon).", "single points in HSE06, DD-PBE0, HISS, with the search for lower states, in our DFT code (169 atoms): 43 s on one H100.", "HSE06 relaxation and single point, in our DFT code (169 atoms): 25 s on one H100.", "single points in r²SCAN, HSE06, DD-PBE0, HISS, with the search for lower states, in our DFT code (168 atoms): 141 s on one H200.", "single points in HSE06, with the search for lower states, in our DFT code (168 atoms): 35 s on one H200."]}